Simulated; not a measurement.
{"formula": "K2AgVCl6", "space_group": "C2/m", "property": "refractive index and optical absorption", "method": {"name": "r²SCAN+U+rVV10 by independent particles, moved to HSE06's gap, without excitons, local fields, phonons or spin–orbit coupling", "program": "dft", "known_error": "We have no test on magnets, and in our tests on 54 other crystals with direct gaps over 1.2 eV, it missed the refractive index measured below the gap by 3% on average."}, "notes": ["The onsets share the error of HSE06's gap. In our tests on 44 magnetic insulators of 3d metals, HSE06 missed the measured gap, mostly an edge of absorption, by 0.7 eV on average, and was usually too wide.", "The remaining notes are on the crystal's structure and ground state.", "In our tests on five chlorides and bromides, the gap in r²SCAN with a U was up to 1.5 eV too narrow.", "r²SCAN+U+rVV10 can choose the wrong magnetic order, or give one to a crystal that really has none.", "With a U, an order of the d orbitals can distort a crystal far more than it really does."], "caution": "Some of these results are doubtful; see the notes after them.", "structure": {"cell": {"a": 11.605, "b": 6.84, "c": 6.613, "beta": 103.7}, "sites": [["K", "4i", 0.328, 0, 0.2625], ["Ag", "2a", 0, 0, 0], ["V", "2c", 0, 0, 0.5], ["Cl", "4i", 0.1716, 0, 0.7985], ["Cl", "8j", 0.088, 0.2458, 0.3302]], "relaxed_in": "r²SCAN+U+rVV10 (U = 1 eV on V)", "starting_structure": "a calculated one, made by putting other elements into a structure from the Materials Project or the Crystallography Open Database and relaxing it with the learned potential PET-OMat"}, "values": {"refractive_index_at_long_wavelengths": 1.78, "electronic_permittivity": 3.18, "refractive_index_at_589_nm": 1.84, "refractive_index_at_589_nm_by_polarisation": {"at 25° from a": 1.78, "along b": 1.82, "at 11° from c": 1.92}, "birefringence_at_long_wavelengths": 0.096, "birefringence_at_589_nm": 0.143, "abbe_number": null, "onset_of_direct_absorption_at_1_per_μm_eV": 2.66, "onset_above_band_gap_eV": 0.03, "onset_of_direct_absorption_at_10_per_μm_eV": 2.79, "direct_absorption_at_589_nm_per_μm": 0, "efficiency_of_an_ideal_solar_cell_0.5_μm_thick_by_direct_absorption_percent": 6.3}, "ground_state": {"method": "r²SCAN+U+rVV10", "program": "dft", "energy_above_hull_meV_per_atom": 22, "magnetic_order": "antiferromagnetic", "kind_of_order_is_decided_in_this_method": false}, "notes_on_the_results": {"notes": ["Every transition is moved up by 1.37 eV, which makes the least direct gap 2.65 eV, as in HSE06. The band gap in HSE06 is 2.63 eV, and without phonons nothing is absorbed between the two.", "The transition across r²SCAN+U+rVV10's least direct gap is weak: its Kane energy 2|p|²/m is 0.01 eV, as a mean over polarisations. No transition at that point up to 3.0 eV higher has a mean Kane energy of 1 eV.", "Some polarisation reaches 1 per μm at 2.65 eV, and each has done so by 2.95 eV. But they don't all reach it at once until 3.93 eV.", "Up to 10 eV, the mean ε₂, smoothed by 0.1 eV, has peaks of 0.72 at 2.8 eV, 1.1 at 4.1 eV, 1.3 at 5.5 eV and 2.8 at 8.0 eV.", "The mean index rises by 0.0882 from 656 to 486 nm, for an Abbe number of 9.5, which doesn't count, since the crystal absorbs at or near those wavelengths.", "Sunlight (AM1.5G) offers 4.7 mA/cm² above the band gap of 2.63 eV, of which a film 500 nm thick on a mirror, with no reflection at its front, absorbs 3.0. With only the radiative loss of a perfect absorber with that gap, a film's efficiency would be 6.3%. That is as uncertain as the absorption near the edge.", "The shift exceeds the gap that it corrects, so the strength of the absorption near the edge is uncertain. Where that absorption is strong, the index is uncertain too, even at long wavelengths. In a magnet one shift for all transitions is crude, and those within an ion's own shell, which colour many such crystals, are missing.", "The remaining notes are on the crystal's structure and ground state.", "The crystal's relaxation began in space group P-3m1 with 10 atoms in the primitive cell, and didn't keep that symmetry.", "Another structure of this formula, one from Alexandria in space group P-1, lies 17 meV per atom below the crystal.", "The magnetic order is undecided, since the lowest states are too close to rank with confidence.", "The gap depends on the order: in r²SCAN+U+rVV10 and on the same k-points, another state, with a net moment of 2.0 μB per formula unit, has a gap that is 0.06 eV narrower."]}, "run_times": {"this_property": ["HSE06 single point with band energies (20 atoms, 18 k-points, bands at 6 k-points, spin-polarised): 2.9 min on 16 vCPUs (Intel Xeon).", "r²SCAN+U+rVV10 single point with independent-particle optics (20 atoms, 98 k-points, 195 bands, k·p interpolation between the k-points, spin-polarised): 3.2 min on 16 vCPUs (Intel Xeon).", "r²SCAN+U+rVV10 single point with independent-particle optics (20 atoms, 98 k-points, 1 k-point for the optics, 40 empty bands, spin-polarised): 1.7 min on 16 vCPUs (Intel Xeon).", "Together these used 2.1 vCPU-hours."]}}